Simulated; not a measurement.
{"material": "amorphous SiO₂/largely crystalline HfO₂ with an oxide layer of Ga, at 10.9×10¹⁴ cations/cm²", "family": "thinner and thicker dipole layers between amorphous silica and largely crystalline hafnia", "design": {"dopant": "Ga", "codopant": null, "share": 50, "cations": 12}, "added_cations_1e14_per_cm2": {"Ga": 10.88}, "method": "Learned potentials made this structure. NEP89 quenched the two films, and PET-MAD relaxed them, and then, with every mass set to 25 u, melted the middle of the stack at 5000 K, held it at 3200 K for 4.5 ps, cooled it to 1400 K in 9 ps and then to 100 K, and relaxed it. r²SCAN at 500 eV (PAW, Γ point, dipole correction) then relaxed it for up to 12 steps, towards 0.12 eV/Å. Atoms tagged 0 stayed where the potentials put them, and those tagged 2 moved as one body. The undoped stacks' and crystalline oxides' values were calculated beforehand in the DFT code, with the same PAW files. A threshold shift is the vacuum step of a blank, which is the same stack with a layer of HfO₂, less this stack's. The blank's layer has as many cations as this one. What HSE06 adds to the blank is taken from a blank with eight. No cell was tested for whether bonds still join the silica to the hafnia.", "check_against_measurements": "At this dose the method failed its check. With La, Al and Y, mean shifts from the blank were 0.37 V off, where predicting no shift gives 0.29, though the three came out in the measured order. From the stack with no layer, which wasn't the check's zero, they were 0.20 V off. The measured values were interpolated or scaled from other doses, and the other elements and quantities are unchecked at this one. No measured shift was compared for Ga.", "limits": "There is no silicon channel, gate metal or fixed charge, and the layer was put at the interface by hand. The potentials have no explicit long-range electrostatics. PET-MAD's energies favour large dipoles more than r²SCAN's do, so it probably exaggerates differences between layers. The slab's free faces can set its gap. The melt's height is fixed by an assumed volume for each oxide, which the added thickness mostly repeats.", "note": "This is one small glass. Its step scatters from glass to glass by 0.6 to 1.2 V, depending on the layer, so only the mean of many is a prediction. A state's shares are as the DFT code divides it among the atoms, and another division would give other shares.", "zero_of_the_shifts": "The blank only adds HfO₂ to HfO₂, which should shift nothing, yet its vacuum step lies 0.41 ± 0.05 V from that of the stack with no layer, for an unknown cause. So the zero of these shifts is unsure by about that much, and those from the blank were mostly more negative than the measured ones.", "threshold_shift_of_all_cells_V": {"mean": 0.132, "standard_error": 0.076, "cells": 128, "mean_from_the_stack_with_no_layer": 0.542}, "r2SCAN": {"vacuum_step_hafnia_less_silica_eV": -2.453, "slab_gap_eV": 3.009, "highest_filled_state_shares": {"O": 0.95, "Si": 0.03, "Hf": 0.01, "Ga": 0.01}, "lowest_empty_state_shares": {"O": 0.52, "Si": 0.0, "Hf": 0.19, "Ga": 0.29}, "threshold_shift_V": 1.201, "largest_force_left_eV_per_angstrom": 0.107, "dopants": {"Ga": {"effective_coordination_number": 4.02, "oxygen_bond_angstrom": 1.875, "share_of_its_oxygens_on_Si": 0.36, "share_of_its_oxygens_on_Hf": 0.69}}, "Si_O_Si_bridges": 38, "oxygens_on_one_Si": 20, "O_O_bonds": 0}, "structure_from_the_learned_potentials": {"cell_angstrom": [10.5, 10.5, 30.0], "elements": "O O O O Si O O Si Si Si O O Si O O O O Si Si O O O O O Si Si O Si O O O O O Si Si Si O Si Si Si Si O O O O O O Si O O O O O O O O O O Si Si Si O O Si O O Si O O O Si O O O Hf O O Hf O O O Hf O O Hf O Hf Hf O O O O Hf Hf Hf O O O Hf Hf O O O O O O O Hf Hf Hf Hf O O Hf Hf O O O O Hf O O Hf Hf O Hf O Hf O O O Hf O O O O O O Hf O O O O O O Ga O O O O O O O O O Ga O Ga O Ga O Ga Ga Ga O Ga O O O O Ga Ga Ga Ga", "tags": "010010111110011101101110100110101000000001110010011010100001000001101110212112121222212221121112211222222211111112221111121121121212121222221211111111111111111111111111111111", "positions_angstrom": [[6.782, 2.084, 7.62], [9.216, 8.501, 10.867], [2.41, 1.189, 8.418], [6.141, 0.869, 5.381], [1.431, 6.774, 11.839], [6.708, 7.78, 6.649], [4.88, 9.363, 11.625], [4.464, 3.47, 14.781], [10.341, 5.207, 9.883], [4.05, 8.296, 12.516], [7.869, 2.194, 13.263], [4.824, 8.987, 5.502], [7.979, 6.825, 7.067], [10.048, 2.035, 15.334], [4.861, 6.051, 9.988], [0.939, 6.315, 10.381], [10.348, 5.186, 8.302], [2.379, 0.478, 9.841], [8.406, 7.36, 10.029], [9.706, 1.882, 8.023], [1.216, 1.217, 10.62], [0.404, 8.224, 16.009], [8.947, 5.847, 10.38], [5.014, 4.557, 7.818], [5.083, 0.453, 11.264], [10.426, 5.354, 6.687], [1.465, 5.712, 6.235], [10.476, 2.156, 10.957], [2.12, 9.41, 9.469], [2.702, 5.34, 8.513], [0.064, 3.688, 10.394], [10.083, 3.88, 6.131], [6.043, 3.672, 14.324], [9.359, 0.531, 8.857], [7.016, 2.098, 6.008], [4.957, 0.007, 6.109], [5.346, 5.989, 5.559], [6.513, 0.741, 8.478], [1.21, 9.049, 8.141], [5.143, 7.518, 6.169], [9.977, 2.309, 6.477], [6.9, 7.358, 10.596], [3.498, 3.434, 13.484], [8.936, 4.894, 13.611], [9.336, 6.486, 6.192], [7.905, 10.429, 8.496], [3.632, 0.84, 10.712], [2.366, 6.455, 7.386], [0.948, 1.643, 6.142], [5.443, 1.28, 12.552], [6.084, 0.83, 10.026], [7.331, 5.355, 7.256], [0.056, 2.33, 12.537], [8.602, 1.874, 5.668], [3.697, 3.798, 10.282], [1.222, 7.476, 7.931], [6.362, 3.542, 5.608], [3.753, 7.246, 7.032], [2.174, 0.802, 6.822], [5.883, 6.28, 11.253], [5.979, 4.816, 6.537], [10.334, 9.829, 8.416], [5.356, 10.391, 7.706], [4.13, 4.898, 9.134], [1.809, 9.721, 6.794], [1.78, 5.29, 12.498], [9.011, 1.678, 16.497], [3.577, 0.885, 6.001], [9.277, 1.201, 10.359], [6.509, 4.906, 11.777], [6.968, 8.473, 14.664], [8.545, 7.534, 8.387], [7.622, 5.469, 22.793], [0.435, 7.267, 18.94], [2.37, 6.588, 23.089], [5.435, 6.467, 17.924], [2.38, 1.444, 20.929], [9.372, 1.336, 23.091], [2.808, 9.239, 19.995], [7.62, 7.995, 22.601], [4.983, 6.95, 12.461], [4.12, 4.004, 24.189], [4.112, 2.747, 22.606], [5.87, 7.96, 24.552], [2.37, 1.339, 23.091], [7.681, 6.966, 18.936], [5.872, 6.586, 23.084], [4.119, 9.253, 24.187], [2.373, 5.154, 24.619], [2.406, 6.896, 20.88], [9.466, 0.154, 17.052], [0.617, 7.994, 22.603], [7.695, 8.3, 20.55], [6.265, 1.432, 14.372], [5.866, 0.31, 19.257], [5.873, 5.152, 24.613], [0.618, 2.745, 22.608], [1.454, 2.322, 18.653], [3.849, 8.899, 15.988], [5.871, 1.337, 23.089], [9.371, 2.709, 24.561], [2.368, 7.961, 24.559], [5.87, 10.401, 24.616], [2.371, 10.403, 24.617], [4.12, 0.222, 22.797], [7.62, 2.744, 22.605], [2.532, 3.972, 20.869], [6.122, 5.342, 19.565], [9.411, 5.812, 19.255], [4.181, 2.836, 20.452], [6.626, 8.068, 17.443], [6.428, 9.942, 14.404], [5.246, 9.474, 17.583], [0.62, 9.25, 24.188], [7.621, 9.249, 24.186], [9.371, 10.399, 24.618], [5.932, 3.832, 20.899], [9.277, 6.863, 20.997], [7.439, 1.546, 19.334], [9.222, 0.457, 19.172], [5.602, 1.319, 21.019], [7.621, 0.22, 22.799], [1.106, 6.588, 16.722], [2.423, 0.486, 18.706], [9.37, 7.958, 24.555], [0.811, 8.526, 20.415], [5.692, 6.758, 20.911], [7.622, 4.003, 24.186], [5.746, 9.169, 20.449], [9.369, 5.152, 24.615], [0.263, 4.402, 19.867], [0.621, 4.001, 24.192], [1.08, 5.434, 15.203], [5.869, 2.712, 24.557], [4.235, 1.426, 18.866], [0.621, 0.218, 22.798], [0.622, 5.467, 22.799], [2.369, 2.711, 24.563], [9.372, 6.586, 23.086], [4.112, 7.997, 22.603], [9.567, 1.847, 20.767], [4.119, 5.471, 22.798], [0.621, 10.195, 19.238], [7.62, 9.547, 18.778], [7.49, 1.587, 16.067], [9.67, 9.418, 15.68], [2.671, 10.171, 16.956], [10.071, 5.212, 17.424], [2.62, 7.838, 11.827], [2.181, 5.259, 18.079], [3.992, 4.545, 15.845], [3.087, 7.222, 16.661], [9.574, 10.006, 13.872], [4.576, 1.933, 15.323], [7.982, 4.423, 19.615], [4.15, 8.189, 20.75], [7.768, 7.788, 13.472], [0.113, 5.322, 13.734], [8.035, 8.499, 15.985], [3.942, 5.438, 17.357], [3.682, 8.809, 14.012], [0.952, 2.717, 20.683], [7.624, 2.875, 20.654], [9.277, 8.462, 12.684], [4.515, 4.324, 18.91], [7.425, 4.069, 13.12], [0.203, 7.184, 12.872], [5.771, 7.756, 15.557], [9.395, 2.456, 17.886], [9.317, 9.457, 20.683], [2.004, 5.38, 19.892], [3.131, 4.107, 11.939], [0.366, 3.609, 17.951], [9.502, 1.486, 13.682]]}, "structure_after_r2SCAN": {"cell_angstrom": [10.5, 10.5, 30.0], "elements": "O O O O Si O O Si Si Si O O Si O O O O Si Si O O O O O Si Si O Si O O O O O Si Si Si O Si Si Si Si O O O O O O Si O O O O O O O O O O Si Si Si O O Si O O Si O O O Si O O O Hf O O Hf O O O Hf O O Hf O Hf Hf O O O O Hf Hf Hf O O O Hf Hf O O O O O O O Hf Hf Hf Hf O O Hf Hf O O O O Hf O O Hf Hf O Hf O Hf O O O Hf O O O O O O Hf O O O O O O Ga O O O O O O O O O Ga O Ga O Ga O Ga Ga Ga O Ga O O O O Ga Ga Ga Ga", "tags": "010010111110011101101110100110101000000001110010011010100001000001101110212112121222212221121112211222222211111112221111121121121212121222221211111111111111111111111111111111", "positions_angstrom": [[6.782, 2.084, 7.62], [9.272, 8.463, 10.826], [2.41, 1.189, 8.418], [6.141, 0.869, 5.381], [1.525, 6.641, 11.821], [6.708, 7.78, 6.649], [4.954, 9.203, 11.596], [4.623, 3.271, 14.68], [10.381, 5.183, 9.874], [4.172, 8.109, 12.493], [8.024, 1.995, 13.262], [4.824, 8.987, 5.502], [7.979, 6.825, 7.067], [10.297, 1.798, 15.314], [4.874, 5.996, 10.034], [1.001, 6.267, 10.359], [10.348, 5.186, 8.302], [2.432, 0.464, 9.841], [8.448, 7.32, 10.013], [9.706, 1.882, 8.023], [1.333, 1.264, 10.664], [0.596, 7.915, 16.025], [9.0, 5.821, 10.393], [5.014, 4.557, 7.818], [5.153, 0.302, 11.27], [10.426, 5.354, 6.687], [1.465, 5.712, 6.235], [10.545, 2.148, 10.954], [2.12, 9.406, 9.475], [2.702, 5.34, 8.513], [0.105, 3.668, 10.382], [10.083, 3.88, 6.131], [6.203, 3.469, 14.251], [9.359, 0.531, 8.857], [7.016, 2.098, 6.008], [4.957, 0.007, 6.109], [5.346, 5.989, 5.559], [6.513, 0.741, 8.478], [1.21, 9.049, 8.141], [5.143, 7.518, 6.169], [9.977, 2.309, 6.477], [6.946, 7.265, 10.584], [3.653, 3.241, 13.389], [9.018, 4.76, 13.58], [9.336, 6.486, 6.192], [7.905, 10.429, 8.496], [3.694, 0.724, 10.752], [2.366, 6.455, 7.386], [0.948, 1.643, 6.142], [5.595, 1.019, 12.604], [6.109, 0.788, 10.038], [7.331, 5.355, 7.256], [0.118, 2.348, 12.542], [8.602, 1.874, 5.668], [3.729, 3.718, 10.211], [1.222, 7.476, 7.931], [6.362, 3.542, 5.608], [3.753, 7.246, 7.032], [2.174, 0.802, 6.822], [5.98, 6.143, 11.239], [5.979, 4.816, 6.537], [10.334, 9.829, 8.416], [5.356, 10.391, 7.706], [4.13, 4.898, 9.134], [1.809, 9.721, 6.794], [1.853, 5.124, 12.423], [9.273, 1.416, 16.485], [3.577, 0.885, 6.001], [9.359, 1.17, 10.375], [6.617, 4.75, 11.71], [7.114, 8.259, 14.655], [8.545, 7.534, 8.387], [7.966, 4.955, 22.714], [0.73, 6.855, 18.841], [2.714, 6.074, 23.011], [5.743, 6.035, 17.875], [2.706, 0.952, 20.862], [9.716, 0.822, 23.012], [3.139, 8.77, 19.939], [7.964, 7.481, 22.522], [5.117, 6.78, 12.485], [4.464, 3.49, 24.111], [4.456, 2.233, 22.528], [6.214, 7.446, 24.474], [2.714, 0.825, 23.012], [8.008, 6.492, 18.855], [6.216, 6.072, 23.006], [4.464, 8.739, 24.109], [2.717, 4.64, 24.541], [2.752, 6.399, 20.782], [9.692, -0.148, 16.973], [0.961, 7.48, 22.525], [8.064, 7.822, 20.48], [6.45, 1.227, 14.397], [6.198, -0.158, 19.207], [6.218, 4.638, 24.535], [0.962, 2.231, 22.53], [1.797, 1.894, 18.618], [4.157, 8.548, 15.956], [6.215, 0.823, 23.011], [9.715, 2.195, 24.483], [2.712, 7.447, 24.48], [6.214, 9.887, 24.538], [2.716, 9.889, 24.539], [4.464, -0.292, 22.719], [7.964, 2.23, 22.527], [2.845, 3.477, 20.858], [6.448, 4.876, 19.476], [9.749, 5.346, 19.171], [4.505, 2.363, 20.389], [6.937, 7.64, 17.394], [6.427, 9.704, 14.635], [5.548, 9.021, 17.595], [0.964, 8.736, 24.11], [7.965, 8.735, 24.108], [9.715, 9.885, 24.539], [6.287, 3.295, 20.75], [9.636, 6.406, 20.92], [7.775, 1.077, 19.268], [9.562, -0.0, 19.083], [5.922, 0.799, 20.963], [7.965, -0.294, 22.721], [1.352, 6.266, 16.656], [2.742, 0.062, 18.671], [9.714, 7.444, 24.477], [1.131, 8.055, 20.332], [6.058, 6.238, 20.856], [7.966, 3.489, 24.107], [6.09, 8.649, 20.371], [9.714, 4.638, 24.537], [0.608, 3.97, 19.812], [0.965, 3.487, 24.114], [1.253, 5.208, 15.081], [6.214, 2.198, 24.479], [4.582, 0.981, 18.816], [0.965, -0.296, 22.72], [0.967, 4.953, 22.721], [2.713, 2.197, 24.484], [9.717, 6.072, 23.008], [4.456, 7.483, 22.525], [9.898, 1.391, 20.702], [4.464, 4.957, 22.72], [0.948, 9.721, 19.142], [7.972, 9.08, 18.723], [7.743, 1.388, 16.066], [9.904, 9.129, 15.59], [3.001, 9.835, 16.9], [10.375, 4.807, 17.336], [2.738, 7.671, 11.82], [2.399, 4.768, 17.962], [4.17, 4.366, 15.731], [3.338, 6.895, 16.713], [9.749, 9.828, 13.836], [4.748, 1.762, 15.279], [8.331, 3.976, 19.585], [4.483, 7.714, 20.67], [7.852, 7.72, 13.362], [0.222, 5.102, 13.653], [8.26, 8.224, 15.905], [4.186, 5.126, 17.308], [3.834, 8.548, 14.018], [1.279, 2.259, 20.605], [8.014, 2.404, 20.567], [9.407, 8.329, 12.622], [4.701, 3.998, 18.941], [7.55, 3.88, 13.035], [0.3, 7.037, 12.855], [6.018, 7.37, 15.53], [9.758, 2.11, 17.883], [9.664, 9.002, 20.624], [2.412, 4.86, 19.802], [3.208, 3.95, 11.882], [0.773, 3.236, 17.869], [9.683, 1.328, 13.664]]}, "run_times": ["melt and quench of 2 cells with the learned potential PET-MAD, 64 runs (174 atoms): 2,351 to 6,699 s each on 4 vCPUs (AMD EPYC, Intel Xeon).", "r²SCAN relaxation, 128 runs (174 atoms): 99 to 1,350 s each on 16 vCPUs (AMD EPYC, Intel Xeon).", "HSE06 single point, 4 runs (174 atoms): 418 to 975 s each on 16 vCPUs (AMD EPYC, Intel Xeon)."]}